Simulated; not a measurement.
{"formula": "Pd6CuAu", "space_group": "P4/mmm", "property": "relaxed structure and formation energy", "method": {"name": "r²SCAN", "program": "dft", "known_error": "On alloys and other crystals with few anions or none in our tests, it missed measured formation enthalpies by 0.05 eV per atom and volumes by 1.5% on average. Its competing phases and elements may have used any of our builds. Put on one zero, their energies agreed within 0.13 meV per atom in nine of ten, but about one magnetic run in fifty ended in another state."}, "notes": ["A learned potential took the relaxation's first steps, and DFT finished it. No distortion of lower symmetry was looked for, except any that an order of spins or orbitals brings, so the crystal may be unstable against one.", "The values with spin–orbit coupling rest on a further run, with no atom moved and the spins started along c. All the others leave it out.", "The hull is built from a list of measured and predicted phases of these elements, in the same method. Most of those were relaxed by a learned potential and then loosely by DFT, which in a few left the potential's cell as it was.", "In our tests the cohesive energies of 22 transition metals missed by 0.4 eV per atom on average, and a compound carries its elements' errors in proportion.", "The states at the Fermi level are averaged over about 0.1 eV.", "A label such as Pd1 counts that element's sites, in the structure's order.", "The formation energy is relative to fcc Pd (ferromagnetic in r²SCAN, unlike the real metal; the moments lower that metal by about 10 meV per Pd atom), fcc Cu and fcc Au.", "Our list of phases has no other structure of this formula, so none was compared."], "caution": "Some of these results are doubtful; see the notes after them.", "structure": {"cell": {"a": 3.897, "c": 7.819}, "sites": [["Pd", "1a", 0, 0, 0], ["Pd", "1b", 0, 0, 0.5], ["Pd", "4i", 0, 0.5, 0.2395], ["Cu", "1c", 0.5, 0.5, 0], ["Au", "1d", 0.5, 0.5, 0.5]], "relaxed_in": "r²SCAN", "before_relaxation": {"source": "a calculated one from the Alexandria database", "space_group": "P4/mmm", "cell": {"a": 3.954, "c": 7.873}, "sites": [["Pd", "1a", 0, 0, 0], ["Pd", "1b", 0, 0, 0.5], ["Pd", "4i", 0, 0.5, 0.24], ["Cu", "1c", 0.5, 0.5, 0], ["Au", "1d", 0.5, 0.5, 0.5]]}}, "values": {"formation_energy_eV_per_atom": -0.058, "energy_above_hull_meV_per_atom": 1, "cohesive_energy_eV_per_atom": 4.05, "band_gap_eV": 0.0, "states_at_fermi_level_per_eV_per_atom": 1.1, "unenhanced_sommerfeld_coefficient_mJ_per_K2_per_mol_of_atoms": 2.59, "density_g_per_cm3": 12.57, "volume_Å3_per_atom": 14.85, "magnetic_order": "ferromagnetic", "kind_of_order_is_decided_in_this_method": false, "net_moment_μB_per_formula_unit": 0.83, "formation_energy_with_spin_orbit_eV_per_atom": -0.062, "band_gap_with_spin_orbit_eV": 0.0, "dimensions_of_bonding": 3, "is_polar": false, "nearest_neighbours_Å": {"Pd–Cu": 2.7, "Pd–Pd": 2.7, "Pd–Au": 2.76}, "neighbours": {"Pd1": "8 Pd at 2.70 Å and 4 Cu at 2.76 Å [cuboctahedron]", "Pd2": "4 Au at 2.76 Å and 8 Pd at 2.82 Å [cuboctahedron]", "Pd3": "8 Pd (2 at 2.70, 4 at 2.76 and 2 at 2.82 Å), 2 Cu at 2.70 Å and 2 Au at 2.82 Å [cuboctahedron]", "Cu": "12 Pd (8 at 2.70 and 4 at 2.76 Å) [cuboctahedron]", "Au": "12 Pd (4 at 2.76 and 8 at 2.82 Å) [cuboctahedron]"}, "shortest_distances_of_other_pairs_Å": {"Cu–Cu": 3.9, "Au–Au": 3.9, "Cu–Au": 3.91}, "lowest_mixture_of_other_formulas": [{"formula": "Pd12CuAu3", "space_group": "P4/mmm", "share_of_atoms": 0.667, "formation_energy_eV_per_atom": -0.057, "structure_is_from": "Alexandria"}, {"formula": "PdCu", "space_group": "Pm-3m", "share_of_atoms": 0.167, "formation_energy_eV_per_atom": -0.124, "structure_is_from": "the Materials Project"}, {"formula": "Pd", "share_of_atoms": 0.167}], "energy_above_that_mixture_meV_per_atom": 1}, "notes_on_the_results": {"notes": ["The relaxed crystal is itself among the listed phases, one from Alexandria.", "The magnetic order is undecided, since the lowest states are too close to rank with confidence. DFT often gives a metal weak moments that the real one lacks, so this one's may not be real.", "Its states at the Fermi level have no value with spin–orbit coupling, since the ground state and the further runs with it and without it don't all have the same net moment, which may or may not be the coupling's doing.", "Spin–orbit coupling takes its largest spin moment from 0.26 to 0.18 μB."]}, "run_times": {"relaxation_and_ground_state": ["The learned potential PET-MAD, first guess at the structure, which DFT may not use (8 atoms): 15 s on 4 vCPUs (AMD EPYC).", "r²SCAN single point, 12 runs: from 8 s (8 atoms, 294 k-points, light settings) to 73 s (16 atoms, 150 k-points, spin-polarised, light settings) on 4 vCPUs (AMD EPYC), summing to 5.5 min.", "r²SCAN single point, 2 runs (16 atoms, spin-polarised, light settings): 27 s (192 k-points) and 32 s (150 k-points) on 16 vCPUs (AMD EPYC).", "r²SCAN relaxation, 4 runs (8 atoms): from 11 s (300 k-points, spin-polarised, 4 steps) to 24 s (810 k-points, spin-polarised, 4 steps) on 16 vCPUs (AMD EPYC), summing to 61 s.", "r²SCAN single point with band energies (8 atoms, 810 k-points, bands at 175 k-points, spin-polarised): 18 s on 16 vCPUs (AMD EPYC).", "r²SCAN single point with density of states (8 atoms, 144 k-points, 1,152-point k-mesh for the density of states, spin-polarised): 26 s on 4 vCPUs (AMD EPYC).", "r²SCAN+SOC single point with density of states (8 atoms, 144 k-points, 1,152-point k-mesh for the density of states): 30 s on 16 vCPUs (AMD EPYC).", "Together these used 70 vCPU-minutes."]}}